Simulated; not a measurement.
{"formula": "Li3TlMg4F12", "space_group": "Im-3", "property": "refractive index and optical absorption", "method": {"name": "r²SCAN with spin–orbit coupling, by independent particles, with the shift that would give HSE06's gap without the coupling, and without excitons, local fields or phonons", "program": "dft", "known_error": "In our tests it missed 15 measured gaps of compounds of Tl, Pb or Bi by 0.4 eV on average, mostly too low, and eight refractive indices were 4% too high."}, "notes": ["Each transition is smeared by 0.1 eV, which limits how well an onset is placed.", "In our tests on five halides of Tl or Pb, HSE06's gap with the coupling was 0.4 to 1.0 eV narrower than the measured one.", "The remaining notes are on the crystal's structure and ground state.", "Without spin–orbit coupling, the gap in r²SCAN of a halide of Tl or Pb is typically about 10% too narrow.", "With spin–orbit coupling a gap in r²SCAN is usually too narrow, so it needn't be nearer the real one than the gap without."], "structure": {"cell": {"a": 7.569}, "sites": [["Li", "6b", 0, 0.5, 0.5], ["Tl", "2a", 0, 0, 0], ["Mg", "8c", 0.25, 0.25, 0.25], ["F", "24g", 0, 0.1872, 0.3132]], "relaxed_in": "r²SCAN", "starting_structure": "a calculated one from the Alexandria database"}, "values": {"refractive_index_at_long_wavelengths": 1.52, "electronic_permittivity": 2.32, "refractive_index_at_589_nm": 1.54, "abbe_number": 51, "onset_of_direct_absorption_at_1_per_μm_eV": 6.48, "onset_above_band_gap_eV": 0.08, "onset_of_direct_absorption_at_10_per_μm_eV": 6.48, "direct_absorption_at_589_nm_per_μm": 0, "efficiency_of_an_ideal_solar_cell_0.5_μm_thick_by_direct_absorption_percent": 0.0}, "ground_state": {"method": "r²SCAN", "program": "dft", "energy_above_hull_meV_per_atom": 55, "magnetic_order": "none"}, "notes_on_the_results": {"notes": ["Every transition is moved up by 0.71 eV, which without the coupling would make the least direct gap 6.95 eV, as in HSE06. The coupling narrows r²SCAN's least direct gap by 0.46 eV, to 5.77 eV, which the shift makes 6.48 eV. It narrows r²SCAN's band gap by 0.44 eV, and the same change turns the 6.84 eV in HSE06 into 6.41 eV.", "Up to 13 eV, the mean ε₂, smoothed by 0.1 eV, has peaks of 3.4 at 6.6 eV, 2.6 at 7.7 eV, 2.0 at 9.2 eV and 2.3 at 10.3 eV.", "Without the coupling, by the same functional and shift, absorption would reach 1 per μm at 6.95 eV, which is 0.11 eV above its band gap of 6.84 eV; the index at 589 nm would be 1.53; the Abbe number would be 54.7; a film's efficiency would be 0.0%."]}, "run_times": {"this_property": ["r²SCAN single point (20 atoms, 4×4×4 k-mesh): 10 s on 4 vCPUs (Intel Xeon).", "HSE06 single point with band energies (20 atoms, 3×3×3 k-mesh, bands at 3 k-points): 15 s on 16 vCPUs (Intel Xeon).", "r²SCAN+SOC single point with band energies (20 atoms, 4×4×4 k-mesh, with a search for the band edges over many further k-points): 11 s on 16 vCPUs (Intel Xeon).", "r²SCAN+SOC single point with independent-particle optics (20 atoms, 5×5×5 k-mesh, 25×25×25 k-mesh for the optics, 256 bands): 15 min on 16 vCPUs (Intel Xeon).", "r²SCAN single point with independent-particle optics (20 atoms, 5×5×5 k-mesh, 25×25×25 k-mesh for the optics, 128 bands): 58 s on 16 vCPUs (Intel Xeon).", "r²SCAN single point with independent-particle optics (20 atoms, 5×5×5 k-mesh, 128 bands, k·p interpolation between the k-points): 48 s on 4 vCPUs (Intel Xeon).", "Together these used 4.4 vCPU-hours."]}}